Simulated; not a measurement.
{"material": "amorphous Sb₅₅Sn₇Se₃₈", "family": "selector and phase-change alloys", "design": {"base": "Sb", "second": "Se", "second_percent": 38, "third": "Sn", "third_percent": 7, "fourth": null, "fourth_percent": 0}, "nominal_atomic_percent": {"Sb": 55.0, "Se": 38.0, "Sn": 7.0}, "method": "One cell of this glass, which learned potentials quenched from the melt and DFT then relaxed. One cell's values scatter about the glass's. The melts were cooled under a load, which was chosen to bring six trial glasses near their measured densities. So fast a quench leaves more disorder than a real glass has, and the composition may really crystallise or unmix. The cells were relaxed in r²SCAN+rVV10 at one k-point, without spin, first by VASP and then more tightly by our DFT code, which moved this cell's atoms by up to 0.10 Å. The density, the neighbours, the spectrum and HSE06's levels are our DFT code's, of the cells as it left them. The moduli, the formation energy and any dielectric constant are VASP's, of the cells as VASP had left them. A cell counts as relaxed if no force is over 0.15 eV/Å. A learned potential proposes how the ions follow a strain or a field, and directions in which it slides are pinned. That can leave one cell's modulus a fifth too high. The moduli are Voigt's averages, an upper bound. Neighbours are counted within 0.4 Å of the sum of their covalent radii but not across four-membered rings, and their means are over the atoms. The mean bond length averages each kind of bond's median. The formation energy is from the elements' crystals and molecules, whose runs had their own cutoff and k-meshes, with no correction. The electrons' responses are plain r²SCAN's. The spectrum is our DFT code's, of independent electrons on a 2×2×2 mesh, with the empty bands raised by HSE06's shift. Tauc's line is fitted where α is 100,000 to 400,000 per cm. The index is at 1550 nm, from that spectrum alone. The index leaves out the defects' absorption, below the Tauc gap or under 0.25 eV in r²SCAN. A nearly gapless cell's index can be a fifth from the others'. In plain r²SCAN this cell's gap is 0.25 eV at Γ, but it has none on the spectrum's mesh, so a gap at Γ overstates its band gap.", "check_against_measurements": {"summary": "Against measurements on chalcogenide films and glasses, this method's mean error, and its root-mean-square error in a change, were: density 3% low and 4% (32 cases, and 1 with no value); Young's modulus 14% low and 20% (32 cases); index 7% high and 11% (18 cases); dielectric constant κ 4% high and 24% (8 cases, and 2 with no value); Tauc gap 22% low and 29% (27 cases). Over amorphous materials of all sorts, they were 1% high and 2% for 50 bond lengths, and 1% high and 13% for 53 coordination numbers. Between like materials the Tauc gap did no better than predicting no change. There were too few cases to judge dielectric constant κ. No formation energy or thermal conductivity was compared. The check didn't have our DFT code's relaxation, spectra and levels, so the errors with those are untested.", "properties": {"density": {"bar": "met", "least_change_taken_as_resolved": "10%"}, "Young's modulus": {"bar": "missed, with an error in a change of 20%, against a bar of 13% and 44% for predicting no change", "least_change_taken_as_resolved": "22%"}, "refractive index": {"bar": "missed, with an error in a change of 11%, against a bar of 3.5% and 22% for predicting no change", "least_change_taken_as_resolved": "13%"}, "mean bond length": {"bar": "missed, with an error in a change of 2.7% among films, against a bar of 2% and 22% for predicting no change", "least_change_taken_as_resolved": "4%"}, "mean coordination number": {"bar": "missed, with an error in a change of 13% (15% among films), against a bar of 10% and 69% for predicting no change", "least_change_taken_as_resolved": "17%"}}, "failed": {"Tauc gap, between like materials": "an error in a change of 29%, against a bar of 9% and 24% for predicting no change"}}, "atoms_in_the_cell": {"Sb": 54, "Se": 37, "Sn": 7}, "density_g_per_cm3": 5.766, "youngs_modulus_gpa": null, "mean_coordination": 2.939, "mean_bond_length_angstrom": 2.785, "formation_energy_ev_per_atom": -0.088, "refractive_index": null, "bulk_modulus_gpa": null, "shear_modulus_gpa": null, "hse06_gap_between_levels_at_gamma_ev": 0.417, "failures": ["It gave no response to a field. As VASP had left it, its gap in r²SCAN is under 0.25 eV, which is too narrow for a finite field."], "structure_from_the_learned_potential": {"cubic_cell_side_angstrom": 14.19, "positions_angstrom": {"Sb": [[7.958, 9.89, 6.776], [5.939, 4.094, 9.6], [13.04, 12.573, 12.872], [3.565, 3.105, 1.645], [12.468, 2.634, 12.244], [9.968, 5.261, 8.794], [7.047, 6.819, 6.165], [12.071, 3.195, 8.226], [3.217, 6.794, 4.77], [12.888, 6.974, 11.65], [0.287, 11.237, 9.37], [5.459, 4.867, 4.649], [0.57, 0.727, 10.963], [7.127, 8.465, 11.76], [9.565, 12.32, 7.073], [1.418, 11.243, 13.487], [8.447, 4.643, 1.473], [3.153, 6.164, 12.962], [7.422, 9.389, 0.333], [9.877, 6.665, 3.008], [2.203, 13.719, 0.813], [1.096, 1.849, 8.351], [4.965, 3.161, 7.003], [2.306, 12.507, 11.049], [12.253, 12.1, 4.578], [10.149, 10.061, 13.277], [1.134, 8.343, 12.407], [6.246, 14.132, 4.419], [10.203, 0.437, 2.365], [0.551, 2.785, 1.916], [4.409, 1.113, 13.933], [10.685, 2.723, 0.562], [8.23, 3.315, 4.073], [4.547, 10.272, 0.188], [3.653, 0.637, 7.874], [7.43, 1.271, 2.125], [14.155, 6.68, 7.697], [4.588, 10.539, 4.104], [0.021, 4.958, 10.057], [5.713, 11.767, 7.112], [2.891, 2.343, 11.761], [2.89, 5.135, 10.3], [6.894, 11.266, 10.538], [12.296, 4.393, 2.208], [7.314, 1.616, 6.492], [2.235, 13.875, 3.773], [10.976, 2.411, 4.344], [3.873, 7.752, 9.143], [12.778, 9.278, 2.11], [7.421, 13.614, 8.576], [13.864, 13.863, 7.012], [5.693, 4.331, 12.921], [7.566, 10.299, 3.914], [5.535, 5.276, 1.52]], "Se": [[5.0, 12.367, 1.695], [9.285, 5.367, 6.146], [11.591, 11.849, 0.672], [4.735, 1.169, 10.177], [9.717, 8.307, 11.05], [1.704, 12.153, 7.208], [4.34, 8.392, 11.741], [10.799, 0.995, 11.249], [4.555, 10.784, 9.201], [7.719, 5.864, 12.618], [12.684, 13.339, 9.274], [3.813, 8.816, 2.31], [10.947, 7.688, 0.817], [12.619, 10.251, 11.471], [10.643, 10.384, 3.413], [9.367, 12.132, 11.78], [13.025, 4.553, 6.192], [5.611, 12.52, 12.37], [11.677, 7.531, 8.331], [6.663, 6.538, 8.932], [10.786, 4.661, 11.69], [14.062, 0.583, 0.274], [2.656, 5.622, 7.062], [1.263, 4.117, 13.634], [10.854, 1.335, 6.718], [1.337, 8.593, 9.458], [0.069, 1.106, 4.089], [0.796, 7.718, 0.954], [8.713, 13.044, 4.659], [7.389, 7.631, 3.403], [0.348, 11.332, 3.496], [12.554, 10.481, 6.659], [13.157, 7.634, 4.225], [3.95, 1.769, 3.907], [4.558, 8.697, 6.09], [8.297, 2.945, 9.291], [1.349, 4.964, 3.427]], "Sn": [[0.711, 9.488, 5.576], [13.426, 5.87, 0.032], [8.846, 2.752, 11.959], [10.927, 8.384, 5.733], [1.325, 3.453, 5.61], [10.516, 10.588, 9.777], [7.458, 12.437, 0.138]]}}, "structure_relaxed_by_dft": {"cubic_cell_side_angstrom": 14.381, "positions_angstrom": {"Sb": [[7.964, 10.081, 6.894], [6.072, 4.138, 9.747], [13.214, 12.777, 13.088], [3.872, 2.894, 1.647], [12.539, 2.734, 12.385], [10.139, 5.423, 8.857], [7.151, 6.838, 6.322], [12.195, 3.289, 8.339], [3.33, 6.969, 4.911], [12.997, 7.208, 11.796], [0.038, 11.434, 9.481], [5.485, 4.956, 4.822], [0.686, 0.73, 11.198], [7.24, 8.77, 12.124], [9.644, 12.435, 7.11], [1.323, 11.262, 13.625], [8.73, 4.549, 1.549], [3.404, 6.323, 13.044], [7.63, 9.751, 0.439], [10.054, 6.706, 3.044], [2.099, 13.724, 0.96], [1.096, 1.883, 8.573], [5.132, 3.198, 7.157], [2.147, 12.58, 11.141], [12.497, 12.246, 4.673], [10.34, 10.325, 13.399], [1.086, 8.401, 12.646], [6.442, 14.263, 4.467], [10.445, 0.434, 2.619], [0.81, 3.083, 1.761], [4.34, 0.766, 14.179], [10.979, 2.585, 0.645], [8.36, 3.317, 4.097], [4.698, 10.483, 0.176], [3.666, 0.787, 7.919], [7.654, 1.22, 2.199], [14.289, 6.769, 7.877], [4.705, 10.604, 4.009], [14.361, 5.138, 10.301], [5.761, 11.966, 7.179], [3.075, 2.242, 11.948], [2.842, 5.178, 10.458], [6.826, 11.326, 10.622], [12.528, 4.373, 2.209], [7.437, 1.582, 6.589], [2.237, 14.077, 3.914], [11.119, 2.523, 4.51], [3.638, 7.642, 9.007], [12.955, 9.325, 2.229], [7.54, 13.785, 8.596], [13.976, 14.181, 7.084], [5.9, 4.572, 13.018], [7.677, 10.264, 3.946], [5.753, 5.067, 1.591]], "Se": [[5.113, 12.519, 1.79], [9.361, 5.349, 6.318], [11.633, 11.992, 0.615], [4.732, 0.913, 10.276], [9.518, 8.542, 10.795], [1.626, 12.368, 7.366], [4.597, 8.422, 11.937], [10.975, 1.127, 11.193], [4.584, 10.99, 9.264], [7.845, 6.189, 12.689], [12.78, 13.526, 9.303], [4.055, 8.856, 2.207], [11.066, 7.863, 0.92], [12.603, 10.467, 11.526], [10.846, 10.575, 3.508], [9.422, 12.373, 12.016], [13.234, 4.562, 6.296], [5.667, 12.676, 12.49], [11.81, 7.655, 8.405], [6.617, 6.524, 8.95], [10.856, 4.748, 12.107], [14.228, 0.48, 0.454], [2.725, 5.791, 7.201], [1.153, 4.229, 13.778], [11.079, 1.339, 6.85], [1.283, 8.77, 9.424], [0.158, 1.198, 4.145], [0.731, 7.804, 0.892], [8.852, 13.116, 4.633], [7.565, 7.603, 3.414], [0.422, 11.515, 3.635], [12.738, 10.596, 6.737], [13.356, 7.678, 4.213], [4.054, 1.722, 3.936], [4.456, 8.924, 6.245], [8.434, 3.048, 9.464], [1.389, 5.043, 3.484]], "Sn": [[0.946, 10.003, 5.949], [13.474, 5.96, 14.352], [8.999, 2.727, 12.097], [11.208, 8.509, 5.68], [1.306, 3.386, 5.585], [10.436, 10.936, 9.918], [7.545, 12.732, 0.036]]}}, "structure_as_vasp_had_left_it": {"cubic_cell_side_angstrom": 14.372, "positions_angstrom": {"Sb": [[8.014, 10.042, 6.9], [6.06, 4.138, 9.747], [13.214, 12.739, 13.064], [3.859, 2.9, 1.644], [12.532, 2.729, 12.379], [10.127, 5.428, 8.855], [7.131, 6.857, 6.297], [12.189, 3.284, 8.347], [3.298, 6.978, 4.912], [12.963, 7.157, 11.787], [0.07, 11.385, 9.462], [5.458, 4.96, 4.796], [0.665, 0.709, 11.172], [7.228, 8.775, 12.098], [9.666, 12.426, 7.12], [1.382, 11.267, 13.627], [8.709, 4.534, 1.53], [3.336, 6.367, 13.057], [7.636, 9.743, 0.441], [10.05, 6.683, 3.035], [2.085, 13.733, 0.937], [1.101, 1.874, 8.551], [5.118, 3.208, 7.144], [2.178, 12.57, 11.116], [12.464, 12.246, 4.651], [10.312, 10.287, 13.389], [1.061, 8.37, 12.621], [6.405, 14.255, 4.468], [10.418, 0.41, 2.626], [0.804, 3.072, 1.77], [4.338, 0.778, 14.151], [10.961, 2.556, 0.642], [8.342, 3.328, 4.106], [4.677, 10.487, 0.158], [3.684, 0.774, 7.914], [7.63, 1.225, 2.201], [14.292, 6.755, 7.877], [4.691, 10.607, 4.016], [14.351, 5.094, 10.293], [5.796, 11.931, 7.169], [3.047, 2.257, 11.936], [2.856, 5.181, 10.471], [6.857, 11.354, 10.624], [12.503, 4.355, 2.221], [7.43, 1.587, 6.581], [2.232, 14.045, 3.907], [11.107, 2.509, 4.513], [3.687, 7.655, 9.042], [12.936, 9.317, 2.22], [7.55, 13.778, 8.602], [13.976, 14.148, 7.062], [5.918, 4.59, 12.989], [7.687, 10.274, 3.945], [5.74, 5.085, 1.584]], "Se": [[5.101, 12.527, 1.782], [9.353, 5.366, 6.31], [11.639, 11.976, 0.61], [4.744, 0.952, 10.278], [9.555, 8.598, 10.807], [1.646, 12.343, 7.321], [4.551, 8.463, 11.923], [10.986, 1.118, 11.163], [4.603, 10.996, 9.266], [7.859, 6.199, 12.651], [12.805, 13.501, 9.306], [4.049, 8.858, 2.199], [11.056, 7.841, 0.9], [12.642, 10.455, 11.523], [10.808, 10.564, 3.498], [9.429, 12.377, 12.018], [13.23, 4.566, 6.298], [5.676, 12.679, 12.504], [11.808, 7.652, 8.395], [6.621, 6.532, 8.943], [10.805, 4.721, 12.11], [14.215, 0.511, 0.443], [2.733, 5.797, 7.215], [1.174, 4.247, 13.78], [11.078, 1.324, 6.857], [1.298, 8.73, 9.513], [0.165, 1.196, 4.145], [0.697, 7.802, 0.91], [8.816, 13.086, 4.64], [7.562, 7.596, 3.408], [0.406, 11.499, 3.609], [12.728, 10.595, 6.719], [13.334, 7.671, 4.216], [4.042, 1.709, 3.933], [4.456, 8.93, 6.246], [8.427, 3.043, 9.45], [1.383, 5.047, 3.494]], "Sn": [[0.932, 9.982, 5.905], [13.447, 5.947, 14.357], [8.97, 2.677, 12.082], [11.185, 8.503, 5.684], [1.321, 3.396, 5.597], [10.481, 10.987, 9.919], [7.53, 12.733, 0.093]]}}, "notes_on_the_results": {"why_null": "Values of refractive_index that aren't known to be sound are left out. Values of youngs_modulus_gpa, bulk_modulus_gpa and shear_modulus_gpa that aren't known to be sound are left out."}, "run_times": ["melt and quench on a learned NEP in LAMMPS, and an anneal on PET-MAD-S 1.6, 6 runs (98 to 102 atoms): 691 to 968 s each on 4 vCPUs (Intel Xeon).", "r²SCAN+rVV10 relaxation in our DFT code, 6 runs (98 to 102 atoms): 122 to 220 s each on 8 vCPUs (Intel Xeon).", "r²SCAN optical spectrum and HSE06 levels in our DFT code, 6 runs (98 to 102 atoms): 120 to 246 s each on 16 vCPUs (AMD EPYC)."]}